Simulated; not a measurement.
{"formula": "Co2As2O7", "space_group": "C2/m", "property": "a calculation that gave no result", "of": {"calculation": "the Raman spectrum"}, "method": {"name": "the Raman spectrum, for the crystal as relaxed in r²SCAN+U (U = 2.3 eV on Co)", "program": "dft"}, "notes": ["The remaining notes are on the crystal's structure and ground state.", "A real form can lie above another if it is made at high pressure or temperature. DFT can also misrank two forms, as r²SCAN puts rutile above anatase, and hcp Co above bcc.", "In our tests on oxides, the gap in r²SCAN with a U missed measured ones by 0.5 eV on average, and was about as often too wide as too narrow.", "r²SCAN+U can choose the wrong magnetic order, or give one to a crystal that really has none."], "caution": "The crystal's structure or ground state is in some doubt; see the notes after the results.", "structure": {"cell": {"a": 6.603, "b": 8.509, "c": 4.791, "beta": 102.37}, "sites": [["Co", "4g", 0, 0.3079, 0], ["As", "4i", 0.235, 0, 0.4045], ["O", "2c", 0, 0, 0.5], ["O", "4i", 0.399, 0, 0.726], ["O", "8j", 0.2371, 0.1649, 0.2132]], "relaxed_in": "r²SCAN+U (U = 2.3 eV on Co)", "starting_structure": "a calculated one from the Materials Project"}, "ground_state": {"method": "r²SCAN+U", "program": "dft", "energy_above_hull_meV_per_atom": 22, "magnetic_order": "antiferromagnetic"}, "notes_on_the_results": {"notes": ["The electrons, or their response, did not reach self-consistency.", "The remaining notes are on the crystal's structure and ground state.", "Another structure of this formula, a measured one (COD 2104872) in space group P-1, lies 8 meV per atom below the crystal."]}, "run_times": {"this_calculation": ["r²SCAN+U finite-difference Γ-point phonons with their ground state, with its SCF unconverged, 2 runs (22 atoms, 75 k-points, spin-polarised): 20 to 38 min each on 16 vCPUs (AMD EPYC)."]}}